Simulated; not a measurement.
{"formula": "Na3Ag2SbO6", "space_group": "C2/m", "property": "electric field gradients and quadrupole couplings", "method": {"name": "r²SCAN", "program": "dft", "known_error": "In our tests on 74 crystals, none a known magnet or with a U, 83 quadrupole couplings lay typically 10% from the measured ones, but small ones can be far off, and in four salts with nearly degenerate d orbitals Fe's Mössbauer splittings were mostly 1.6 to 3 times too large."}, "notes": ["The gradients are for atoms at rest. Vzz is the tensor's principal value of largest size. A coupling is the size of eQVzz/h, for the isotope's tabulated quadrupole moment Q (Stone, IAEA, INDC(NDS)-0833, 2021). A site's number counts its element's sites in the structure's order.", "Spin–orbit coupling is left out, which can move the gradients at and beside Sb. In our tests it moved some heavy elements' by next to nothing, and Bi's in Bi₂Se₃ by over half.", "The gradients are those of the magnetic state, whose order, uneven filling of the orbitals or slight distortion can give a site a gradient or an asymmetry that the structure's symmetry forbids. Where it makes a site's atoms differ, the largest is given. An NQR line leaves out the hyperfine field of that order, which would split it.", "The remaining notes are on the crystal's structure and ground state.", "r²SCAN can choose the wrong magnetic order, or give one to a crystal that really has none."], "caution": "Some of these results are doubtful; see the notes after them.", "structure": {"cell": {"a": 6.009, "b": 9.433, "c": 5.876, "beta": 115.05}, "sites": [["Na", "2a", 0, 0, 0], ["Na", "4g", 0, 0.3256, 0], ["Ag", "4h", 0, 0.1691, 0.5], ["Sb", "2d", 0, 0.5, 0.5], ["O", "4i", 0.2726, 0, 0.6833], ["O", "8j", 0.2009, 0.3493, 0.7336]], "relaxed_in": "r²SCAN", "starting_structure": "a calculated one, made by putting other elements into a structure from the Materials Project or the Crystallography Open Database and relaxing it with the learned potential PET-OMat"}, "values": {"sites": {"Na1": {"Vzz_1e21_V_per_m2": 2.33, "asymmetry": 0.7, "isotope": "23Na", "quadrupole_coupling_size_MHz": 5.87, "highest_NQR_line_MHz": 3.16}, "Na2": {"Vzz_1e21_V_per_m2": -1.03, "asymmetry": 0.15, "isotope": "23Na", "quadrupole_coupling_size_MHz": 2.58, "highest_NQR_line_MHz": 1.3}, "Ag": {"Vzz_1e21_V_per_m2": 6.24, "asymmetry": 0.91}, "Sb": {"Vzz_1e21_V_per_m2": 8.7, "asymmetry": 0.19, "Vzz_axis": "towards a neighbouring O", "isotope": "121Sb", "quadrupole_coupling_size_MHz": 114, "highest_NQR_line_MHz": 34.0}, "O1": {"Vzz_1e21_V_per_m2": 5.41, "asymmetry": 0.69, "isotope": "17O", "quadrupole_coupling_size_MHz": 3.35, "highest_NQR_line_MHz": 0.932}, "O2": {"Vzz_1e21_V_per_m2": -7.99, "asymmetry": 0.64, "isotope": "17O", "quadrupole_coupling_size_MHz": 4.94, "highest_NQR_line_MHz": 1.39}}}, "ground_state": {"method": "r²SCAN", "program": "dft", "energy_above_hull_meV_per_atom": 35, "magnetic_order": "antiferromagnetic"}, "notes_on_the_results": {"notes": ["By Löwdin's projections, Sb's p orbital along the axis of Vzz holds 0.62 electrons, and the two across it 0.61 each on average. These counts move charge from anions to cations, so they compare only between sites with like neighbours, and to about 0.03 electron. In our tests an imbalance of under 0.2 electron followed the gradient poorly.", "Where the asymmetry is near 1, Vzz's sign and axis say little.", "The remaining notes are on the crystal's structure and ground state.", "Without a U, the gap in r²SCAN of a compound with moments on an open d shell can be several times too narrow."]}, "run_times": {"this_property": ["r²SCAN single point with electric field gradients (24 atoms, 147 k-points, spin-polarised): 78 s on 16 vCPUs (Intel Xeon).", "r²SCAN single point (24 atoms, 147 k-points, spin-polarised): 1.7 min on 16 vCPUs (Intel Xeon).", "Together these used 48 vCPU-minutes."]}}